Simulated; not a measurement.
{"subject": "Diffusion of one W adatom on one layer of pseudomorphic Ru on Cu(111)", "series": ["Adatoms on one layer of pseudomorphic Ru on Cu(111), in which the adatom changes", "W adatoms on Cu(111), with a pseudomorphic cap beneath them, in which the cap changes"], "substrate": "The cell has Cu₄₈Ru₁₆ and one adatom, in 10.08 × 10.08 Å at 60°, and is 21.7 Å high. It was cut from the fcc crystal (a = 3.564 Å in PBEsol), with close-packed rows along x, and its lowest 32 atoms are held. The added element's arrangement is a chosen model, begun on the sites that continue the metal's own stacking, and wasn't compared with others, such as mixed, clustered or misfitted ones. The clean slab was relaxed in each semilocal method, also from one random shake, which found nothing lower by over 0.02 eV. The lowest site's slab was also relaxed without its adatom. That found nothing lower in RPBE. It ended under that clean slab, by 0.21 eV in PBEsol (with atoms moved by up to 1.0 Å) and 0.87 eV in r²SCAN+rVV10 (with atoms moved by up to 1.1 Å). So there adsorption energies count from that reconstructed layer, which this cell's size may select, and whose arrangement the site may or may not share. The clean surface's other values, the changes from it and the names of places are of the first structure. No other reconstruction was tried, whatever the real face does.", "method": {"PBEsol": "Plane-wave PAW in the DFT code, with a cutoff of 420 eV (the middle of a smooth one), 3 × 3 k-points centred on Γ, Gaussian smearing of 0.15 eV extrapolated to zero, and a dipole correction. Sites and saddles were run without spin, unless a test of each found a lower magnetic state. Each site and saddle is converged to 0.03 eV/Å on DFT's own forces, and each saddle's DFT curvature along its path is negative or nearly zero, unless a doubt says otherwise. Forces had an SCF tolerance of 1e-6 eV an atom, which is looser than the default. Each energy had the default, and the program's search for lower electronic states. In a magnetic slab that search keeps the order of the slab's moments.", "r²SCAN+rVV10": "Converged in the same way at its own lattice constant (-0.1%), with a cutoff of 450 eV. Its points began at PBEsol's, and it had no search of its own for other sites or paths.", "RPBE": "Converged in the same way at its own lattice constant (+3.1%), with a cutoff of 420 eV. PBEsol's points didn't give its barriers, so it had a search of its own, from those paths.", "search": "The learned potential PET-MAD-S v1.6.0, corrected to this case's 61 PBEsol points, proposed the structures. From 6 unlike places it found 6 sites and traced 4 paths between sites, and 2 exchanges with one surface atom, of which DFT followed the lowest if it came within about 0.6 eV of the hops. Every energy here is DFT's, but which sites a saddle joins, and the stability of each point in other directions, rest on that corrected potential.", "left_out": "The energies have no zero-point or thermal part, and no spin–orbit coupling. The cell is neutral, and the surface has no defects but those named."}, "known_errors": ["No measurement on a strained, capped, alloyed or partly covered metal was compared. Against 87 measured barriers on flat faces, mostly of metals, r²SCAN+rVV10's median error is 26% (0.08 eV), more often too high than too low, which misses our mark of 20%. Between cases that share an adatom or a substrate and differ by over 0.1 eV, it has the right order in 169 of 186 pairs, with a mean error of 47% of the mean difference. The measurements have errors too, and those of different laboratories sometimes differ severalfold. On the 67 that all three have, the median errors are 25% in r²SCAN+rVV10, 26% in PBEsol and 19% in RPBE.", "Against 26 measured adsorption energies of metal atoms, nearly all on metals, r²SCAN+rVV10's median error is 26% (0.53 eV; always guessing the measured median gives 15%), and it binds too strongly in 21. That misses our mark of 10%.", "A harder search from other starts, begun on another potential, was made for 24 random cases of this sort. It changed none of 31 barriers by over 0.03 eV, and 2 more had a value in only one of the searches. Rearranged structures are only met by chance, and it met one over 0.1 eV below the usual search's lowest in 1 of those cases. In one its lowest site was 1.6 eV (20%) higher.", "In 15 random cases on flat metals, two more layers with a finer k-mesh and more vacuum changed barriers by a mean of 0.01 eV (2% of their mean size) and at most 0.03 eV, and adsorption energies by a mean of 0.04 eV (1% or less of their mean size) and at most 0.14 eV. In 1 case the larger cell gave no barrier. In one more the two cells' lowest sites were unlike structures, 2.8 eV apart.", "In 11 random cases on flat metals, a wider cell changed barriers by a mean of 0.01 eV (3% of their mean size) and at most 0.07 eV, and adsorption energies by a mean of 0.04 eV (1% of their mean size) and at most 0.11 eV. In one more the two cells' lowest sites were unlike structures, 1.1 eV apart."], "meanings": "An adsorption energy is from the clean slab and the free atom, and is negative where the atom binds. A barrier for hopping is the highest saddle on the lowest route that was found from the adatom's lowest site to a copy of it, less that site's energy. A structure counts as rearranged, and not as a site, if an atom of the slab has left its place, or if the adatom lies over 2 Å below where it would touch the slab from above (by covalent radii). In an exchange the adatom takes a surface atom's place, and that atom becomes the adatom. Its barrier also counts from the lowest site.", "doubts": ["Some of these results are doubtful; see the notes after them."], "energies_eV": {"barrier for hopping, in the easiest direction": {"PBEsol": 0.592, "r²SCAN+rVV10": 0.79}, "barrier for exchange with a surface atom": {"PBEsol": 1.203, "r²SCAN+rVV10": 0.936, "RPBE": 0.275}, "adsorption energy": {"PBEsol": -8.348, "r²SCAN+rVV10": -7.265, "RPBE": -7.015}, "adsorption energy in the rearranged structure": {"PBEsol": -8.608}}, "not_found": ["The barrier for hopping in the easiest direction isn't given in RPBE, as RPBE's lowest route runs below the site from which it starts, by a DFT point on its path, so the atom may be trapped on the way. That route's top lies 0.23 eV above the site."], "agreement_between_methods": ["The barrier for hopping spans 0.198 eV among these 2 methods, or 29% of their mean size.", "The adsorption energy spans 1.333 eV among these 3 methods, or 18% of their mean size.", "Of the easiest hop and exchange, the easiest hop is lower in PBEsol and r²SCAN+rVV10.", "They agree on the sign of each energy that more than one of them gives."], "routes_in_PBEsol": {"barrier for hopping, in the easiest direction": "Routes of this height span the whole plane. On the corrected potential one of them has 2 moves, of 1.4 and 1.2 Å, and advances by (-1.3, -2.2) Å. At its highest saddle it is mostly the surface's atoms that move.", "barrier for exchange with a surface atom": "On the corrected potential the Ru atom that is pushed out ends 1.2 Å from where the adatom was."}, "sites_and_saddles_in_PBEsol": {"lowest site": {"nearest_neighbours_A": "1 Ru at 2.30, 1 Ru at 2.43, 1 Ru at 2.46, 1 Ru at 2.60", "height_over_the_clean_slab's_outermost_atom_A": 1.37, "most_displaced_atom_of_the_slab": "Ru, by 1.32 Å, with its neighbours 1 Ru at 2.42, 1 Ru at 2.46, 1 Ru at 2.51, 1 Ru at 2.56, 1 Ru at 2.64 Å", "adatom's_Bader_charge_e": 0.63, "adatom's_Hirshfeld_moment_muB": -0.01, "cell's_moment_muB": 1.28, "atoms_around_the_adatom_A": "W 0.00 0.00 0.00; Ru -0.28 1.67 -1.55; Ru 1.18 -1.65 -1.34; Ru -1.39 -1.56 -1.30; Ru 2.21 0.69 -1.20; Ru -2.59 0.68 -1.10; Ru 1.36 2.91 -0.18; Ru -1.73 2.97 -0.11; Cu 1.11 -0.06 -3.44; Cu -1.38 -0.05 -3.42; Ru -0.15 -3.76 -1.51"}, "saddle of the hop": {"energy_over_the_lowest_site_eV": 0.592, "nearest_neighbours_A": "1 Ru at 2.31, 1 Ru at 2.33, 1 Ru at 2.34", "height_over_the_clean_slab's_outermost_atom_A": 1.7, "most_displaced_atom_of_the_slab": "Ru, by 0.72 Å", "adatom's_Bader_charge_e": 0.58, "adatom's_Hirshfeld_moment_muB": 0.0, "adatom's_rough_share_of_the_motion_along_the_path": 0.01, "atoms_around_the_adatom_A": "W 0.00 0.00 0.00; Ru -1.31 0.63 -1.80; Ru 1.49 0.64 -1.67; Ru 0.14 -1.66 -1.65; Ru -2.31 -1.57 -0.98; Ru 0.13 2.75 -1.42; Ru 2.74 -1.56 -1.56; Cu 0.12 -0.13 -3.83; Ru -3.68 0.61 -1.29; Ru -2.36 2.85 -1.69"}, "saddle of the exchange": {"energy_over_the_lowest_site_eV": 1.203, "nearest_neighbours_A": "1 Ru at 2.31, 1 Ru at 2.40, 1 Ru at 2.41, 1 Ru at 2.49", "height_over_the_clean_slab's_outermost_atom_A": 1.18, "most_displaced_atom_of_the_slab": "Ru, by 2.12 Å, with its neighbours 1 W at 2.31, 1 Ru at 2.43, 1 Ru at 2.51, 1 Ru at 2.56 Å", "adatom's_Bader_charge_e": 0.74, "adatom's_Hirshfeld_moment_muB": -0.01, "cell's_moment_muB": 1.49, "adatom's_rough_share_of_the_motion_along_the_path": 0.59, "atoms_around_the_adatom_A": "W 0.00 0.00 0.00; Ru -2.25 -0.02 0.52; Ru 0.33 2.04 -1.21; Ru 0.31 -2.05 -1.22; Ru 2.11 -0.16 -1.30; Ru -2.19 1.99 -1.08; Ru -2.22 -2.01 -1.01; Cu 0.32 -0.66 -3.32; Ru 2.63 -2.38 -0.19; Ru 2.79 2.26 -1.10; Cu -0.98 1.47 -3.33; Cu 1.58 1.48 -3.35; Cu -2.22 -0.68 -3.28; Ru -3.84 -0.01 -1.32; Ru 4.16 0.19 -0.11"}, "end of the exchange": {"nearest_neighbours_A": "1 Ru at 2.30, 1 Cu at 2.37, 2 Ru at 2.43, 2 Ru at 2.61", "height_over_the_clean_slab's_outermost_atom_A": -0.09, "most_displaced_atom_of_the_slab": "Ru, by 1.63 Å, with its neighbours 1 W at 2.30, 2 Ru at 2.49 Å", "adatom's_Bader_charge_e": 0.91, "adatom's_Hirshfeld_moment_muB": 0.0, "atoms_around_the_adatom_A": "W 0.00 0.00 0.00; Ru 1.44 0.83 1.59; Cu -0.41 -0.24 -2.32; Ru -1.91 0.63 1.36; Ru -0.41 -1.97 1.36; Ru 2.05 -1.58 0.34; Ru -0.34 2.56 0.34; Cu 0.86 1.94 -1.95; Cu 2.11 -0.22 -1.95; Ru -2.58 -1.49 0.14; Cu -1.59 1.94 -1.92; Cu 0.88 -2.34 -1.92; Ru 2.18 2.72 0.15; Ru 3.45 0.53 0.15; Cu -2.87 -0.22 -2.05; Cu -1.62 -2.38 -2.05; Ru -2.86 2.71 0.21; Ru 0.92 -3.83 0.21; Ru -4.12 0.51 0.12; Ru -1.62 -3.82 0.12"}, "other site 1": {"energy_over_the_lowest_site_eV": 0.378, "nearest_neighbours_A": "3 Ru at 2.32", "height_over_the_clean_slab's_outermost_atom_A": 2.45, "most_displaced_atom_of_the_slab": "Ru, by 0.81 Å", "adatom's_Bader_charge_e": 0.52, "adatom's_Hirshfeld_moment_muB": 0.0, "atoms_around_the_adatom_A": "W 0.00 0.00 0.00; Ru 0.00 -1.61 -1.66; Ru 1.40 0.81 -1.66; Ru -1.40 0.81 -1.66; Ru 2.35 -1.36 -2.55; Ru -2.36 -1.36 -2.55; Ru 0.00 2.72 -2.55; Cu 0.00 0.00 -3.82"}, "other site 2": {"energy_over_the_lowest_site_eV": 0.485, "place": "an hcp hollow (above an atom of the second layer)", "nearest_neighbours_A": "3 Ru at 2.33", "height_over_the_clean_slab's_outermost_atom_A": 1.74, "most_displaced_atom_of_the_slab": "Ru, by 0.53 Å", "adatom's_Bader_charge_e": 0.56, "adatom's_Hirshfeld_moment_muB": 0.0, "atoms_around_the_adatom_A": "W 0.00 0.00 0.00; Ru 1.34 0.77 -1.74; Ru -1.34 0.77 -1.74; Ru 0.00 -1.55 -1.74; Ru 0.00 2.88 -1.21; Ru -2.50 -1.44 -1.21; Ru 2.50 -1.45 -1.23; Cu 0.00 0.00 -3.88"}, "rearranged structure": {"energy_over_the_lowest_site_eV": -0.26, "nearest_neighbours_A": "1 Ru at 2.38, 2 Ru at 2.48, 1 Ru at 2.59, 1 Ru at 2.60", "height_over_the_clean_slab's_outermost_atom_A": 1.2, "most_displaced_atom_of_the_slab": "Ru, by 1.50 Å, with its neighbours 1 W at 2.38, 2 Ru at 2.41, 1 Cu at 2.47, 2 Cu at 2.48, 1 Ru at 2.61, 2 Ru at 2.65 Å", "adatom's_Bader_charge_e": 0.62, "adatom's_Hirshfeld_moment_muB": 0.02, "cell's_moment_muB": 1.24, "atoms_around_the_adatom_A": "W 0.00 0.00 0.00; Ru -1.61 0.93 -1.48; Ru 2.19 0.23 -1.14; Ru 0.89 -2.02 -1.14; Ru -1.61 -1.69 -1.12; Ru 0.66 2.25 -1.12; Ru -3.22 -0.03 0.04; Ru -1.59 2.81 0.04; Cu 0.91 -0.52 -3.29; Cu -1.59 -0.57 -3.46; Cu -0.30 1.66 -3.46; Ru 3.43 -1.98 -1.31"}}, "in_the_other_searches": {"RPBE": {"lowest site": {"nearest_neighbours_A": "1 Ru at 2.32, 1 Ru at 2.44, 1 Ru at 2.50, 1 Ru at 2.60", "size_of_the_adatom's_moment_muB": 0.03}, "saddle of the easiest hop": {"nearest_neighbours_A": "1 Ru at 2.32, 1 Ru at 2.33, 1 Ru at 2.36", "size_of_the_adatom's_moment_muB": 0.02}}}, "clean_surface": {"work_function_eV": {"PBEsol": 5.6, "r²SCAN+rVV10": 5.63, "RPBE": 5.3}, "top_layer's_d_band_centre_from_the_Fermi_level_eV": {"PBEsol": {"Ru": -1.57}}, "largest_Hirshfeld_moment_of_an_atom_muB": {"PBEsol": 0.0, "r²SCAN+rVV10": 0.73, "RPBE": 0.0}}, "free_atom": {"moment_muB": {"PBEsol": 6.0, "r²SCAN+rVV10": 6.0, "RPBE": 6.0}, "note": "Each is that method's lowest state, while the real atom has 4 unpaired electrons (by ASE's table)."}, "notes_on_the_results": {"doubts": ["The search met a structure in which the atom has gone beneath the surface, or displaced or reacted with its atoms, and which is 0.26 eV lower in PBEsol and 1.06 eV lower in RPBE. So any barriers are those of a metastable adatom, and the barrier to that structure, which wasn't calculated, may be lower.", "In PBEsol and RPBE a path between sites that is lower than the hop leads down into a rearranged structure, on the corrected potential. It wasn't counted as a hop, so the atom may well sink or react before it hops, and no rates are given.", "The separate search in RPBE gave a lower barrier for exchange with a surface atom. Its saddle isn't quite PBEsol's, so the difference may be a missed path's, and not the functional's.", "The clean slab is magnetic in r²SCAN+rVV10 (up to 0.73 μB on an atom), but not in PBEsol and RPBE. That magnetism may be an error of the functional, which its values then carry."]}, "run_times": ["r²SCAN+rVV10 relaxation of a bulk metal in the DFT code (1 atoms): 8 s on 8 vCPUs (AMD EPYC).", "r²SCAN+rVV10 relaxation of a clean slab (64 atoms): 1,326 s on 16 vCPUs (AMD EPYC).", "PBEsol relaxation of a bulk metal in the DFT code (1 atoms): 7 s on 8 vCPUs (AMD EPYC).", "PBEsol relaxation of a clean slab, 2 runs (64 atoms): 56 to 184 s each on 16 vCPUs (AMD EPYC).", "search for sites and paths on the learned potential PET-MAD-S v1.6.0 (65 atoms): 563 s on 8 vCPUs (Intel Xeon).", "PBEsol single points that steer the search in the DFT code, 9 runs (65 atoms): 49 to 347 s each on 16 vCPUs (AMD EPYC, AMD EPYC 9755, Intel Xeon).", "search for sites and paths on the learned potential PET-MAD-S v1.6.0, corrected to the DFT points so far, 4 runs (65 atoms): 363 to 1,742 s each on 8 vCPUs (AMD EPYC).", "search for sites and paths on the learned potential PET-MAD-S v1.6.0, corrected to the DFT points so far, 3 runs (65 atoms): 608 to 1,387 s each on 16 vCPUs (AMD EPYC, Intel Xeon).", "PBEsol points that settle a minimum, and its search for lower states, in the DFT code, 5 runs (65 atoms): 437 to 734 s each on 16 vCPUs (AMD EPYC 9755, Intel Xeon, Intel Xeon 6975P-C).", "PBEsol points that settle a saddle, and its search for lower states, in the DFT code, 3 runs (65 atoms): 394 to 1,291 s each on 16 vCPUs (AMD EPYC, AMD EPYC 9755, Intel Xeon).", "PBEsol single point of a clean slab, with the search for lower states, in the DFT code (64 atoms): 175 s on 16 vCPUs (AMD EPYC).", "PBEsol states of a free atom in the DFT code (1 atoms): 13 s on 8 vCPUs (AMD EPYC).", "r²SCAN+rVV10 single point of a clean slab, with the search for lower states, in the DFT code (64 atoms): 332 s on 16 vCPUs (AMD EPYC).", "r²SCAN+rVV10 states of a free atom in the DFT code (1 atoms): 31 s on 8 vCPUs (AMD EPYC).", "r²SCAN+rVV10 points that settle a saddle, and its search for lower states, in the DFT code, 2 runs (65 atoms): 1,901 to 3,134 s each on 16 vCPUs (AMD EPYC).", "r²SCAN+rVV10 points that settle a minimum, and its search for lower states, in the DFT code (65 atoms): 1,411 s on 16 vCPUs (AMD EPYC).", "RPBE relaxation of a bulk metal in the DFT code (1 atoms): 6 s on 8 vCPUs (AMD EPYC).", "RPBE relaxation of a clean slab, 2 runs (64 atoms): 102 to 521 s each on 16 vCPUs (AMD EPYC).", "RPBE single point of a clean slab, with the search for lower states, in the DFT code (64 atoms): 509 s on 16 vCPUs (AMD EPYC).", "RPBE states of a free atom in the DFT code (1 atoms): 13 s on 8 vCPUs (AMD EPYC).", "RPBE points that settle a saddle, and its search for lower states, in the DFT code, 10 runs (65 atoms): 1,066 to 3,203 s each on 16 vCPUs (AMD EPYC, Intel Xeon).", "RPBE points that settle a minimum, and its search for lower states, in the DFT code, 6 runs (65 atoms): 352 to 2,739 s each on 16 vCPUs (AMD EPYC, Intel Xeon).", "search for sites and paths on the learned potential PET-OMat-S v1.0.0, corrected to the DFT points so far, 14 runs (65 atoms): 221 to 945 s each on 8 vCPUs (AMD EPYC, Intel Xeon).", "RPBE single points that steer the search in the DFT code, 8 runs (65 atoms): 68 to 349 s each on 16 vCPUs (AMD EPYC, Intel Xeon).", "search for sites and paths on the learned potential PET-OMat-S v1.0.0, corrected to the DFT points so far (65 atoms): 734 s on 16 vCPUs (AMD EPYC).", "RPBE points that settle a minimum, and its search for lower states, in the DFT code (65 atoms): 85 s on one H100.", "RPBE single points that steer the search in the DFT code, 2 runs (65 atoms): 13 to 14 s each on one H100.", "RPBE points that settle a saddle, and its search for lower states, in the DFT code, 6 runs (65 atoms): 47 to 243 s each on one H100.", "PBEsol relaxation of a clean slab (64 atoms): 14 s on one H100.", "PBEsol single point of a clean slab, with the search for lower states, in the DFT code (64 atoms): 29 s on one H100.", "r²SCAN+rVV10 relaxation of a clean slab (64 atoms): 28 s on one H100.", "r²SCAN+rVV10 single point of a clean slab, with the search for lower states, in the DFT code (64 atoms): 73 s on one H100.", "RPBE relaxation of a clean slab (64 atoms): 15 s on one H100.", "RPBE single point of a clean slab, with the search for lower states, in the DFT code (64 atoms): 46 s on one H100."]}